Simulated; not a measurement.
{"formula": "Na2Se2", "space_group": "P6_3/mmc", "property": "electric field gradients and quadrupole couplings", "method": {"name": "r²SCAN+rVV10", "program": "dft", "known_error": "In our tests on 74 crystals, 83 quadrupole couplings of various elements lay typically 10% from the measured ones, and within 25% four times in five, though small ones can be far off."}, "notes": ["The gradients are for atoms at rest. Vzz is the tensor's principal value of largest size. A coupling is the size of eQVzz/h, for the isotope's tabulated quadrupole moment Q (Stone, IAEA, INDC(NDS)-0833, 2021). A site's number counts its element's sites in the structure's order."], "caution": "The crystal's structure or ground state is in some doubt; see the notes after the results.", "values": {"sites": {"Na1": {"Vzz_1e21_V_per_m2": 0.22, "asymmetry": 0.0, "Vzz_axis": "along c", "isotope": "23Na", "quadrupole_coupling_size_MHz": 0.559, "highest_NQR_line_MHz": 0.279}, "Na2": {"Vzz_1e21_V_per_m2": -0.007, "asymmetry": 0.0, "Vzz_axis": "along c", "isotope": "23Na", "quadrupole_coupling_size_MHz": 0.016, "highest_NQR_line_MHz": 0.008}, "Se": {"Vzz_1e21_V_per_m2": 60.8, "asymmetry": 0.0}}}, "structure": {"cell": {"a": 4.626, "c": 10.668}, "sites": [["Na", "2a", 0, 0, 0], ["Na", "2c", "1/3", "2/3", 0.25], ["Se", "4f", "1/3", "2/3", 0.6354]], "relaxed_in": "r²SCAN+rVV10", "starting_structure": "a calculated one from the Materials Project"}, "ground_state": {"method": "r²SCAN+rVV10", "program": "dft", "energy_above_hull_meV_per_atom": 0, "magnetic_order": "none"}, "notes_on_the_results": {"notes": ["The remaining notes are on the crystal's structure and ground state.", "Only estimates put some other structures of this formula higher, so one may still be lower. They rest partly on a stored DFT result in the DFT code's r²SCAN, shifted by a fit to the scale of the DFT code's r²SCAN+rVV10, and partly on a structure that a learned potential relaxed, and DFT didn't.", "At its size, the gap in r²SCAN+rVV10 is typically 20 to 40% too narrow, by our tests, and can be under half the real one."]}, "run_times": {"this_property": ["r²SCAN+rVV10 single point with electric field gradients (8 atoms, 256 k-points): 9 s on 4 vCPUs (AMD EPYC)."]}}